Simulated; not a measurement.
{"formula": "Ba8ZrTi7O24", "space_group": "I4mm", "property": "surface energy and band edges", "of": {"face": "(1 0 0)", "terminations": ["ZrTi7O16, with Ba8O8 at 2.00 Å beneath it as cut", "Ba8O8, with ZrTi7O16 at 2.00 Å beneath it as cut"]}, "method": {"name": "r²SCAN on a slab, with HSE06 for the band edges that are marked so", "program": "dft", "known_error": "In our tests on ten faces, ionisation energies were on average 0.4 eV off in HSE06 and 0.8 in r²SCAN, and up to 1.1 and 1.7 too low (MgO), and seven faces' affinities 0.3 and 0.4 eV off on average, and up to 0.9 and 1.2; the surface energy is untested."}, "notes": ["Those differ slightly, which adds to the error of any difference between the runs, and can by itself fail a check.", "The band edges are the crystal's own, and leave out the face's states in the gap, which either side may hold.", "The cut breaks 24.3 Ba–O (2.78 to 2.97 Å), 5.3 Ti–O (1.94 to 2.02 Å) and 0.8 Zr–O (2.08 Å) bonds per nm², for the two new faces together.", "The slab's two sides differ, so its energy and stress are their means, and any pair of numbers is in the order of the terminations.", "The slab is bare and stoichiometric. A learned potential (PET-OMat) chose its cut and starting positions, from which r²SCAN relaxed it, with its middle held. A reconstruction may have been missed.", "The remaining notes are on the crystal's structure and ground state.", "The gap in r²SCAN is typically 20 to 30% too narrow, by our tests."], "caution": "Some of these results are doubtful; see the notes after them.", "values": {"mean_surface_energy_J_per_m2": 1.12, "ionisation_energy_eV": [6.6, 3.06], "electron_affinity_eV": [4.34, 0.81], "ionisation_energy_hse06_eV": [7.24, 3.73], "electron_affinity_hse06_eV": [3.9, 0.38], "filled_surface_states_above_valence_top_eV": 0.85, "mean_tensile_surface_stress_averaged_over_directions_N_per_m": 1.9, "outer_atoms_move_out_from_slab_middle_A": [{"Ti": {"least": -0.17, "greatest": -0.07}, "O": {"least": -0.09, "greatest": 0.07}, "Zr": 0.02}, {"O": -0.04, "Ba": -0.11}]}, "structure": {"cell": {"a": 8.01, "c": 16.438}, "sites": [["Ba", "8c", 0.2455, 0.2455, 0], ["Ba", "8c", 0.2481, 0.2481, 0.2528], ["Zr", "2a", 0, 0, 0.6266], ["Ti", "2a", 0, 0, 0.1312], ["Ti", "2a", 0, 0, 0.3795], ["Ti", "2a", 0, 0, 0.8773], ["Ti", "4b", 0, 0.5, 0.1321], ["Ti", "4b", 0, 0.5, 0.381], ["O", "2a", 0, 0, 0.2433], ["O", "2a", 0, 0, 0.4918], ["O", "2a", 0, 0, 0.7503], ["O", "2a", 0, 0, 0.9914], ["O", "4b", 0, 0.5, 0.2431], ["O", "4b", 0, 0.5, 0.4911], ["O", "8d", 0.2487, 0, 0.1222], ["O", "8d", 0.2489, 0, 0.3712], ["O", "8d", 0.2512, 0, 0.8719], ["O", "8d", 0.2592, 0, 0.6199]], "relaxed_in": "r²SCAN", "starting_structure": "an ordered model of a disordered alloy, made by putting other elements into a structure from the Materials Project or the Crystallography Open Database and relaxing it with the learned potential PET-OMat", "slab": {"atoms": 200, "thickness_A": 20.0, "surface_cell": {"a": 8.01, "b": 16.44, "gamma": 90.0}}}, "ground_state": {"method": "r²SCAN", "program": "dft", "energy_above_hull_meV_per_atom": 5, "magnetic_order": "none"}, "notes_on_the_results": {"notes": ["The surface stress isn't converged with thickness: a thinner slab gives 2.2 N/m."]}, "run_times": {"this_property": ["The learned potential PET-OMat, first guess at the structure, which DFT may not use (40 atoms): 14 s on 4 vCPUs (AMD EPYC).", "The learned potential PET-OMat, screening and relaxations of candidate slabs, 6 runs: from 76 s (at most 128 atoms, 1 face) to 8.7 min (at most 200 atoms, 5 faces) on 16 vCPUs, summing to 23 min.", "r²SCAN single point, 20 runs: from 22 s (120 atoms, 2 k-points, cell with vacuum) to 7.6 min (200 atoms, 9 k-points, cell with vacuum) on 16 vCPUs (AMD EPYC), summing to 62 min.", "r²SCAN single point, 6 runs (40 atoms): from 24 s (3×3×3 k-mesh) to 76 s (54 k-points) on 4 vCPUs (AMD EPYC), summing to 4.6 min.", "r²SCAN single point, 2 runs (200 atoms, 28 k-points, cell with vacuum): 14 to 16 min each on 32 vCPUs (AMD EPYC).", "r²SCAN relaxation in a fixed cell, 4 runs (cell with vacuum): from 39 s (80 atoms, 4 k-points, 6 steps) to 2.5 min (200 atoms, 2 k-points, 8 steps) on 16 vCPUs, summing to 6.7 min.", "r²SCAN single point with band energies, 2 runs (cell with vacuum): 2.7 min (120 atoms, 9 k-points, bands at 10 k-points) and 8.9 min (200 atoms, 6 k-points, bands at 14 k-points) on 16 vCPUs (AMD EPYC).", "r²SCAN single point with band energies (40 atoms, 16 k-points, bands at 1 k-point): 33 s on 4 vCPUs (Intel Xeon).", "HSE06 single point (40 atoms, 16 k-points): 31 s on 16 vCPUs (AMD EPYC).", "HSE06 single point (120 atoms, 2 k-points, cell with vacuum): 54 min on 32 vCPUs (Intel Xeon).", "HSE06 single point (80 atoms, 4 k-points, cell with vacuum): 63 min on 16 vCPUs (AMD EPYC).", "r²SCAN single point, 4 runs (120 atoms, cell with vacuum): from 3.1 min (9 k-points) to 12 min (49 k-points) on 16 vCPUs, summing to 31 min.", "Together these used 98 vCPU-hours.", "These runs were for 9 cuts of its faces together."]}}